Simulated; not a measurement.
{"formula": "B4C", "space_group": "Cm", "property": "the band gap in the modified Becke–Johnson potential, a semilocal stand-in for a hybrid", "method": {"name": "the mBJ potential, starting from the crystal as relaxed in r²SCAN", "program": "VASP 6.6.1", "run_in": "mBJ", "in_general": "Tran and Blaha's potential (2009) is made for gaps. It is self-consistent on the ground state's structure and magnetic order, without spin–orbit coupling. In our tests against measured gaps, it erred by 0.2 eV without bias for 29 common s–p semiconductors, where r²SCAN was 0.55 too low. mBJ averaged 0.7 too low for wide-gap insulators, 0.4 for empty d shells and 1.3 for copper(I). Open d shells can be far off. VASP gives the potential and its levels, and our own scripts find the band edges.", "caveats": ["The authors of mBJ fitted its two parameters to the measured band gaps of 23 solids, and this crystal may have been among them.", "Real boron carbide has mostly B₁₁C icosahedra and C–B–C chains, and is rhombohedral because the C takes different places in different icosahedra. In this ordered monoclinic model it always takes the same."]}, "values": {"band_gap_in_mBJ_in_eV": 3.39, "excess_of_the_least_direct_gap_over_the_band_gap_in_mBJ_in_eV": 0.23}, "structure": {"cell": {"a": 8.753, "b": 5.594, "c": 5.045, "beta": 118.8}, "sites": [["B", "2a", 0, 0, 0], ["B", "2a", 0.1852, 0, 0.6568], ["B", "2a", 0.3834, 0, 0.6312], ["B", "2a", 0.6939, 0, 0.8083], ["B", "4b", 0.0249, 0.1625, 0.324], ["B", "4b", 0.1327, 0.2568, 0.1185], ["B", "4b", 0.2509, 0.2543, 0.5141], ["B", "4b", 0.3566, 0.161, 0.304], ["C", "2a", 0.1965, 0, 0.9944], ["C", "2a", 0.5729, 0, 0.9232], ["C", "2a", 0.8177, 0, 0.701]], "relaxed_in": "r²SCAN", "starting_structure": "a calculated one from the Materials Project"}, "notes_on_the_results": {"notes": ["Band gap in mBJ, by VASP, on the structure that r²SCAN gave: 3.39 eV, indirect, from the zone-boundary point k = (1, 0, 0) to the zone-boundary point k = (1, 0, −0.5). The least direct gap is 3.63 eV, at the zone-boundary point k = (1, 0, 0). Here k is in the reciprocal axes of the conventional cell.", "The potential's strength c, which follows from the cell's mean of |∇ρ|/ρ, is 1.16. Becke and Johnson's own potential has c = 1.", "Band gap in r²SCAN itself, by our DFT code in the ground state: 3.22 eV, indirect, from the zone-boundary point k = (1, 0, 0) to the zone-boundary point k = (0, 0, 0.5)."]}, "run_times": {"this_calculation": ["VASP, mBJ ground state and band-edge search (15 atoms, 80 k-points): 54 s on 16 vCPUs (Intel Xeon)."]}}